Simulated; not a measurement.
{"formula": "SrAg2HgBr6", "space_group": "R3", "property": "relaxed structure and formation energy", "method": {"name": "r²SCAN+rVV10", "program": "dft"}, "notes": ["A learned potential took the relaxation's first steps, and DFT finished it. No distortion of lower symmetry was looked for, except any that an order of spins or orbitals brings, so the crystal may be unstable against one.", "The values with spin–orbit coupling rest on a further run, with no atom moved. All the others leave it out.", "The hull is built from a list of measured and predicted phases of these elements, in the same method. Most of those were relaxed by a learned potential and then loosely by DFT, which in a few left the potential's cell as it was.", "In our tests the cohesive energies of 22 transition metals missed by 0.4 eV per atom on average, and a compound carries its elements' errors in proportion.", "A label such as Ag1 counts that element's sites, in the structure's order.", "Our list of phases has no other structure of this formula, so none was compared.", "r²SCAN+rVV10 puts Cu's and Ag's filled d levels too high, so such a compound's gap is typically 1 to 2 eV too narrow, and can close."], "structure": {"cell": {"a": 7.184, "c": 19.835}, "sites": [["Ag", "3a", 0, 0, 0], ["Ag", "3a", 0, 0, 0.4945], ["Sr", "3a", 0, 0, 0.1874], ["Hg", "3a", 0, 0, 0.6861], ["Br", "9b", 0.004, 0.3296, 0.0867], ["Br", "9b", 0.0158, 0.6396, 0.2585]], "relaxed_in": "r²SCAN+rVV10", "before_relaxation": {"source": "a calculated one from the Alexandria database", "space_group": "R3", "cell": {"a": 7.342, "c": 20.075}, "sites": [["Ag", "3a", 0, 0, 0], ["Ag", "3a", 0, 0, 0.4967], ["Sr", "3a", 0, 0, 0.1932], ["Hg", "3a", 0, 0, 0.693], ["Br", "9b", 0.0032, 0.3242, 0.0915], ["Br", "9b", 0.021, 0.6432, 0.2631]]}}, "values": {"formation_energy_eV_per_atom": -1.01, "energy_above_hull_meV_per_atom": 55, "cohesive_energy_eV_per_atom": 2.8, "band_gap_eV": 1.31, "gap_is_direct": true, "least_direct_gap_eV": 1.31, "density_g_per_cm3": 5.53, "volume_Å3_per_atom": 29.55, "magnetic_order": "none", "formation_energy_with_spin_orbit_eV_per_atom": -1.003, "band_gap_with_spin_orbit_eV": 1.3, "least_direct_gap_with_spin_orbit_eV": 1.3, "dimensions_of_bonding": 3, "is_polar": true, "nearest_neighbours_Å": {"Hg–Br": 2.78, "Ag–Br": 2.8, "Sr–Br": 3.0}, "neighbours": {"Ag1": "6 Br (3 at 2.80 and 3 at 2.92 Å) [AgBr₆ octahedron, angles 85 to 94°]", "Ag2": "6 Br (3 at 2.81 and 3 at 2.92 Å) [AgBr₆ octahedron, angles 81 to 95°]", "Sr": "6 Br (3 at 3.00 and 3 at 3.09 Å) [SrBr₆ octahedron, angles 83 to 100°]", "Hg": "6 Br (3 at 2.78 and 3 at 2.88 Å) [HgBr₆ octahedron, angles 82 to 99°]", "Br1": "1 Hg at 2.78 Å, 2 Ag at 2.81 and 2.92 Å and 1 Sr at 3.09 Å", "Br2": "2 Ag at 2.80 and 2.92 Å, 1 Hg at 2.88 Å and 1 Sr at 3.00 Å"}, "shortest_distances_of_other_pairs_Å": {"Ag–Sr": 3.72, "Ag–Hg": 3.8}, "lowest_mixture_of_other_formulas": [{"formula": "Sr2AgBr5", "space_group": "C2/c", "share_of_atoms": 0.4, "formation_energy_eV_per_atom": -1.929, "structure_is_by_analogy": true}, {"formula": "AgBr", "space_group": "Fm-3m", "share_of_atoms": 0.3, "formation_energy_eV_per_atom": -0.436, "structure_is_from": "the Materials Project"}, {"formula": "HgBr2", "space_group": "Cmc2_1", "share_of_atoms": 0.3, "formation_energy_eV_per_atom": -0.542, "structure_is_from": "the Materials Project"}], "energy_above_that_mixture_meV_per_atom": 55}, "notes_on_the_results": {"notes": ["Through its 6 Br, Ag1 shares a face with 1 Sr, edges with 3 Hg, and corners with 6 Ag (Ag–Br–Ag 132 to 140°) and 3 Sr. Through its 6 Br, Ag2 shares a face with 1 Hg, edges with 3 Sr, and corners with 6 Ag (Ag–Br–Ag 132 to 140°) and 3 Hg. Through its 6 Br, Sr shares a face with 1 Ag, edges with 3 Ag, and corners with 3 Ag and 6 Hg. Through its 6 Br, Hg shares a face with 1 Ag, edges with 3 Ag, and corners with 3 Ag and 6 Sr.", "The formation energy is relative to fcc Ag, fcc Sr (ferromagnetic in r²SCAN+rVV10, unlike the real metal; the moments lower that metal by about 8 meV per Sr atom), solid Hg and solid Br₂.", "No moments survive from a start with parallel spins.", "The band gap is direct, at Γ."], "on_the_method": {"known_error": "On compounds with a large volume per atom in our tests, it missed measured formation enthalpies by 0.06 eV per atom and volumes by 1.7% on average. Its competing phases and elements may have used any of our builds. Put on one zero, their energies agreed within 0.13 meV per atom in nine of ten, but about one magnetic run in fifty ended in another state."}}, "run_times": {"relaxation_and_ground_state": ["The learned potential PET-MAD, first guess at the structure, which DFT may not use (10 atoms): 11 s on 4 vCPUs (Intel Xeon).", "r²SCAN+rVV10 single point, 3 runs (10 atoms): from 14 s (25 k-points) to 63 s (162 k-points) on 4 vCPUs (Intel Xeon), summing to 99 s.", "r²SCAN+rVV10 relaxation (10 atoms, 50 k-points, 6 steps): 11 s on 16 vCPUs (Intel Xeon).", "r²SCAN+rVV10 single point with band energies (10 atoms, 50 k-points, bands at 40 k-points): 13 s on 16 vCPUs (Intel Xeon).", "r²SCAN+rVV10 single point with band energies (10 atoms, 50 k-points, bands at 3 k-points): 17 s on 4 vCPUs (Intel Xeon).", "r²SCAN+rVV10+SOC single point with band energies (10 atoms, 25 k-points, bands at 7 k-points): 10 s on 16 vCPUs (Intel Xeon).", "Together these used 18 vCPU-minutes."]}}